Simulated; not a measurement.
{"formula": "CuInO2", "space_group": "P6_3/mmc", "property": "point defect", "of": {"defect": "interstitial In"}, "method": {"name": "r²SCAN supercell at one k-point, searched from several starting structures in PBEsol, corrected for its size, and set against HSE06's band edges", "program": "VASP 6.6.1, with our DFT code for the band edges and the permittivity, and pydefect 0.10.1 for the correction"}, "notes": ["Charges from +3 to +1 were calculated, in a supercell of 72 atoms whose images lie 9.9 Å apart. There, at one mean-value k-point, away from Γ, VASP relaxed eight defect structures with PBEsol, and then, with r²SCAN, the best at each charge that the defect held. A relaxation stops, often at its first step in the second functional, once it is predicted to gain under 4 meV more in the first or 8 meV in the second, and that gain is counted. One that runs out of steps may have up to 50 meV left. The size correction (after Kumagai and Oba) uses a static permittivity of 6.7 to 9.0 by axis.", "O₂ is taken as no richer than at 1000 K and 1 bar, and all else is at 0 K.", "The remaining notes are on the crystal's structure and ground state.", "r²SCAN binds monovalent Cu in oxides too weakly against divalent Cu and the metal, by about 0.1 eV for each Cu atom in our test against measurement. So it makes Cu₂O unstable against CuO and Cu, though the real one is stable.", "r²SCAN puts Cu's and Ag's filled d levels too high, so such a compound's gap is typically 0.8 to 1.5 eV too narrow, and can close."], "caution": "Some of these results are doubtful; see the notes after them.", "structure": {"cell": {"a": 3.307, "c": 11.545}, "sites": [["Cu", "2c", "1/3", "2/3", 0.25], ["In", "2a", 0, 0, 0], ["O", "4f", "1/3", "2/3", 0.0916]], "relaxed_in": "r²SCAN", "starting_structure": "a calculated one from the Open Quantum Materials Database"}, "values": {"host_band_gap_eV": 1.68, "stable_charges": [2, 1, 0], "further_charges_may_be_stable": true, "transition_levels": [{"charges": "+2/+1", "above_valence_band_eV": 0.46, "below_conduction_band_eV": 1.22}, {"charges": "+1/0", "above_valence_band_eV": null, "below_conduction_band_eV": null}], "formation_energy_with_fermi_level_at_valence_band_top_eV": {"+3": 2.54, "+2": 2.25, "+1": 2.71, "0": null}, "formation_energy_with_fermi_level_in_mid_gap_eV": 3.55, "growth_for_these_energies": {"favours_the_defect": "most", "chemical_potentials_from_elements_at_0_K_eV": {"In": -2.31}, "in_equilibrium_with": ["the phases into which the crystal would decompose, in its place", "elemental Cu", "solid CuO from the Materials Project", "solid In₂O₃ from the Materials Project"]}, "unpaired_electrons": {"+2": 1, "+1": 0}, "capture_of_a_carrier": {"charge_before": 2, "captures": "electron", "zero_phonon_line_eV": 1.22, "relaxation_energy_eV": 0.24, "mean_phonon_energy_meV": 47, "huang_rhys_factor": 5.1, "classical_barrier_to_nonradiative_capture_eV": 1.0, "emission_peak_if_radiative_eV": 0.98, "emission_width_at_300_K_eV": 0.3}}, "ground_state": {"method": "r²SCAN", "program": "our DFT code", "energy_above_hull_meV_per_atom": 21, "magnetic_order": "none"}, "notes_on_the_results": {"notes": ["Aligned by the mean electrostatic potential, HSE06's valence-band top lies 0.79 eV below r²SCAN's, and its conduction-band bottom 0.20 eV above r²SCAN's, whose gap is 0.69 eV with the supercell's settings. Unless it is said below, a deep level stays put while those edges move, so its depth changes by that edge's shift.", "The level (+1/0) isn't settled: at a charge of 0, its electron might trap itself in so polar a crystal, and no distortion that would trap it was calculated. It isn't known whether the defect can turn negative.", "At a charge of +2, with one unpaired electron and 59% of the atoms' spin on one In and three Cu, it has 3 Cu at 2.49 Å and 6 O at 2.60 to 2.72 Å. At a charge of +1, it has 3 Cu at 2.57 Å and 6 O at 2.63 to 2.74 Å.", "At a charge of +3 it or the atoms near it can rearrange, but the best such structure that was found misses being stable by 0.29 eV where it comes nearest: it has 4 O at 2.33 to 2.84 Å and 3 Cu at 2.46 Å.", "These energies put the crystal 21 meV per atom above its competing phases of other formulas, which is within the functional's error, so it is taken as level with them, which narrows the chemical potentials' range or fixes them. From its element at 0 K, whatever else that would form, it costs 2.31 eV less.", "At a charge of +2 the defect can capture an electron from the conduction-band bottom, which frees 1.22 eV. The atoms then move, by 1.6 amu^½ Å in mass-weighted distance, and give 0.24 eV to phonons, so the emission peaks at 0.98 eV. Of that relaxation, 0.11 eV is the correction for the cell's size, mostly for the ions' polarisation beyond it. The motion and its forces are only those within the cell. By the forces that set off that motion, the phonons' mean energy is 47 meV, and so the Huang–Rhys factor is 5.1. That makes the band 0.25 eV wide at half its height in the cold, and 0.30 eV at 300 K. The two states' parabolas cross 1.0 eV up, which is the classical barrier to capture without light. Any error in HSE06's gap passes into these energies. Stiff modes rule the phonons' mean energy, so the Huang–Rhys factor is a lower bound. In our tests in GaN, this method's emission peaks were 0.15 to 0.9 eV too low.", "These further numbers aren't settled. With a calculated band mass of 0.5 free-electron masses, a hydrogen-like model would bind the electron at a charge of 0 by roughly 0.1 eV.", "These numbers aren't settled, and are only for information. With the Fermi level at the valence-band top, the formation energy came out at 4.29 eV or less at a charge of 0. A bound isn't a run's energy, but that of the next charge with a weakly bound carrier added.", "The size correction reaches 2.4 eV, so the energy at a charge of +3 is less sure. The level (+2/+1) lies inside r²SCAN's own valence band, and would leave the gap if it moved with that edge to HSE06's. Each charge's spin was chosen at a k-point that splits degenerate levels, and in PBEsol unless another came close there, so a higher one may be the true one. Only its likeliest places were calculated, so a lower one may have been missed. Only the nearest neighbours are listed, so longer bonds may be left out."], "on_the_method": {"known_error": "This sort of defect wasn't checked systematically, but donors' levels deeper than 0.1 eV were 0.4 eV from measured ones on average, and anion vacancies' 0.6 eV; formation energies were 0.5 eV off for Schottky and Frenkel pairs, nearly all in halides, and a like calculation of neutral oxygen vacancies was 0.8 eV off."}}, "run_times": {"this_property": ["Our DFT code, r²SCAN single point (8 atoms, 98 k-points): 5 s on 4 vCPUs (AMD EPYC).", "Our DFT code, HSE06 single point with band energies (8 atoms, 192 k-points, bands at 2 k-points): 37 s on 16 vCPUs (AMD EPYC).", "Our DFT code, r²SCAN single point with band energies (8 atoms, 243 k-points, bands at 4 k-points): 5 s on 4 vCPUs (AMD EPYC).", "Our DFT code, r²SCAN DFPT Γ-point phonons, permittivity and Born charges with their ground state (8 atoms, 300 k-points, further k-points of its own for the field's response): 36 s on 16 vCPUs (AMD EPYC).", "pydefect, finite-size charge corrections, 13 runs: 2 s each on 4 vCPUs (Intel Xeon), summing to 26 s.", "Its runs, timed or not, include those on the perfect crystal, and any on an element, but not those behind its hull of competing phases."]}}